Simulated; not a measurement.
{"formula": "Pb2ScInBr8", "space_group": "P2/m", "property": "Bader charges", "method": {"name": "r²SCAN+rVV10, with Bader's analysis of the density", "program": "our DFT code", "known_error": "In our tests on over 100 crystals, our DFT code's and VASP's mean charges of an element differed by 0.01 e in the median, and by about 0.3 e at most, in perchlorates, where our DFT code's match a calculation with all the electrons."}, "notes": ["Sites are numbered by element in the order of the structure's list, and are given only where an element's atoms differ by 0.05 e or more.", "A Bader charge is not an oxidation state: in a salt it's usually smaller, and in an alloy it also counts how the atoms share the space.", "Our own script averages the atoms' charges, and gives any maximum of the density on a bond between two like atoms of a non-metal or metalloid to those atoms.", "The values leave out spin–orbit coupling.", "The remaining notes are on the crystal's structure and ground state.", "Without spin–orbit coupling, the gap in r²SCAN+rVV10 of a compound of Pb, Bi or Po can be far wider than the real one, as it is in PbTe and Bi₂Te₃.", "With spin–orbit coupling a gap in r²SCAN+rVV10 is usually too narrow, so it needn't be nearer the real one than the gap without."], "values": {"mean_charges_e": {"Pb": 1.22, "Sc": 1.92, "In": 0.77, "Br": -0.64}, "charges_of_unlike_sites_e": {"Br1": -0.65, "Br2": -0.6, "Br3": -0.66}, "mean_basin_volumes_Å3": {"Pb": 26.0, "Sc": 10.6, "In": 29.7, "Br": 39.1}}, "structure": {"cell": {"a": 6.596, "b": 8.926, "c": 7.007, "beta": 91.2}, "sites": [["Pb", "2i", 0, 0.2452, 0], ["Sc", "1g", 0.5, 0, 0.5], ["In", "1h", 0.5, 0.5, 0.5], ["Br", "2m", 0.2825, 0, 0.8204], ["Br", "2n", 0.2426, 0.5, 0.8698], ["Br", "4o", 0.2579, 0.2112, 0.3603]], "relaxed_in": "r²SCAN+rVV10", "starting_structure": "a calculated one from the Alexandria database"}, "ground_state": {"method": "r²SCAN+rVV10", "program": "our DFT code", "energy_above_hull_meV_per_atom": 73, "magnetic_order": "none"}, "run_times": {"this_property": ["Our DFT code, r²SCAN+rVV10 single point with Bader charges (12 atoms, 96 k-points): 15 s on 16 vCPUs (Intel Xeon)."]}}